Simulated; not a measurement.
{"formula": "Fe5Ge3O12", "space_group": "Fdd2", "property": "effective masses", "method": {"name": "r²SCAN+U without spin–orbit coupling or phonons, as the bare bands' conductivity masses, averaged over each edge's carriers at 300 K", "program": "The DFT code and BoltzTraP2 26.3.1"}, "notes": ["A carrier's mass is the harmonic mean over directions.", "The distance to the next band is the least at one k-point, among the states within 0.1 eV of the edge.", "The moments are held in their order, which a real crystal may have lost at 300 K. Another order, even of nearly the same energy, can halve or double a heavy mass.", "Values are capped at 50 mₑ. A heavier mass is only rough, and the interpolation's noise can make it far too light.", "These masses can depend strongly on the U, and with the same U two codes differed by a quarter in one of our tests. Real carriers in such a crystal may hop as small polarons, which are left out.", "Coordinates of k are in the reciprocal axes of the conventional cell.", "The remaining notes are on the crystal's structure and ground state.", "In our tests on oxides, the gap in r²SCAN with a U missed measured ones by 0.5 eV on average, and was about as often too wide as too narrow.", "r²SCAN+U can choose the wrong magnetic order, or give one to a crystal that really has none.", "With a U, an order of the d orbitals can distort a crystal far more than it really does."], "caution": "Some of these results are doubtful; see the notes after them.", "structure": {"cell": {"a": 9.724, "b": 9.753, "c": 18.87}, "sites": [["Fe", "8a", 0, 0, 0], ["Fe", "8a", 0, 0, 0.2665], ["Fe", "8a", 0, 0, 0.5437], ["Fe", "16b", 0.0051, 0.2554, 0.146], ["Ge", "8a", 0, 0, 0.7705], ["Ge", "16b", 0.0459, 0.2018, 0.3962], ["O", "16b", 0.0776, 0.3613, 0.2266], ["O", "16b", 0.1016, 0.3656, 0.4187], ["O", "16b", 0.1093, 0.3748, 0.5754], ["O", "16b", 0.1126, 0.326, 0.0664], ["O", "16b", 0.1222, 0.1038, 0.4666], ["O", "16b", 0.1216, 0.3456, 0.8768]], "relaxed_in": "r²SCAN+U (U = 2.5 eV on Fe)", "starting_structure": "a calculated one from the Materials Project"}, "values": {"electron_mass_mₑ": 6.0, "electron_masses_by_direction_mₑ": {"along b": 3.8, "along a": 4.2, "along c": "over 50"}, "electron_density_of_states_mass_mₑ": 6.0, "effective_density_of_conduction_states_at_300_K_per_cm3": 3.7e+20, "conduction_bottom_at": "Γ", "distance_to_the_next_conduction_band_of_its_spin_eV": 0.01, "hole_mass_mₑ": "over 50", "hole_masses_by_direction_mₑ": {"along b": "over 50", "along c": "over 50", "along a": "over 50"}, "hole_density_of_states_mass_mₑ": 24, "effective_density_of_valence_states_at_300_K_per_cm3": 2.9e+21, "valence_top_at": "zone-boundary point k = (0.5, 0.5, 0.5)", "distance_to_the_next_valence_band_of_its_spin_eV": 0.08}, "ground_state": {"method": "r²SCAN+U", "program": "dft", "energy_above_hull_meV_per_atom": 29, "magnetic_order": "antiferromagnetic", "kind_of_order_is_decided_in_this_method": false}, "notes_on_the_results": {"notes": ["Electrons, whose edge lies at Γ: 3.75 mₑ along b, 4.24 along a and 1200 along c, with a harmonic mean of 5.96. Their density-of-states mass, with all bands and valleys, is 6.00 mₑ. At the edge's own wavevector, the next band of its spin lies 0.10 eV higher. Among the states within 0.1 eV of the edge, that vertical distance falls to about 0.01 eV.", "Holes, whose edge lies at the zone-boundary point k = (0.5, 0.5, 0.5): 140 mₑ along b, 220 along c and 260 along a, with a harmonic mean of 190. Their density-of-states mass, with all bands and valleys, is 23.9 mₑ. At the edge's own wavevector, the next band of its spin lies 0.11 eV lower. Among the states within 0.1 eV of the edge, that vertical distance falls to about 0.08 eV.", "HSE06 puts the valence top near k = (0.37, 0.5, 0), so the holes' masses may differ from these.", "The remaining notes are on the crystal's structure and ground state.", "The crystal's relaxation began in space group I-42d with 40 atoms in the primitive cell, and didn't keep that symmetry.", "The magnetic order is undecided, since the lowest states are too close to rank with confidence."], "on_the_method": {"known_error": "We have no test on magnets or on bands as narrow as its electrons' and holes', whose masses depend strongly on the functional and the U, and whose real carriers often hop as small polarons."}}, "run_times": {"this_property": ["r²SCAN+U single point with band energies, 5 runs (40 atoms, 96 k-points, spin-polarised): from 98 s (bands at 50 k-points) to 6.1 min (bands at 320 k-points) on 16 vCPUs (AMD EPYC), summing to 18 min.", "BoltzTraP2, band interpolation and Boltzmann transport (40 atoms, 16 bands, 274 irreducible k-points): 6 s on 4 vCPUs (AMD EPYC).", "Together these used 4.9 vCPU-hours."]}}